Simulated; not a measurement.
{"formula": "BaMg2ZnIn", "space_group": "I4mm", "property": "electric field gradients and quadrupole couplings", "method": {"name": "r²SCAN", "program": "dft", "known_error": "In our tests on 74 crystals, 83 quadrupole couplings of various elements lay typically 10% from the measured ones, and within 25% four times in five, though small ones can be far off."}, "notes": ["The gradients are for atoms at rest. Vzz is the tensor's principal value of largest size. A coupling is the size of eQVzz/h, for the isotope's tabulated quadrupole moment Q (Stone, IAEA, INDC(NDS)-0833, 2021).", "Spin–orbit coupling is left out, which can move the gradients at and beside In. In our tests it moved some heavy elements' by next to nothing, and Bi's in Bi₂Se₃ by over half."], "caution": "Some of these results are doubtful; see the notes after them.", "structure": {"cell": {"a": 4.866, "c": 11.832}, "sites": [["Ba", "2a", 0, 0, 0], ["Mg", "4b", 0, 0.5, 0.2467], ["Zn", "2a", 0, 0, 0.6193], ["In", "2a", 0, 0, 0.3893]], "relaxed_in": "r²SCAN", "starting_structure": "a calculated one from the Open Quantum Materials Database"}, "values": {"sites": {"Ba": {"Vzz_1e21_V_per_m2": 7.07, "asymmetry": 0.0, "isotope": "137Ba", "quadrupole_coupling_size_MHz": 40.4, "highest_NQR_line_MHz": 20.2}, "Mg": {"Vzz_1e21_V_per_m2": -0.31, "asymmetry": 0.1, "isotope": "25Mg", "quadrupole_coupling_size_MHz": 1.49, "highest_NQR_line_MHz": 0.446}, "Zn": {"Vzz_1e21_V_per_m2": -0.59, "asymmetry": 0.0, "isotope": "67Zn", "quadrupole_coupling_size_MHz": 1.75, "highest_NQR_line_MHz": 0.526}, "In": {"Vzz_1e21_V_per_m2": 4.06, "asymmetry": 0.0, "Vzz_axis": "along c (towards a neighbouring Zn)", "isotope": "115In", "quadrupole_coupling_size_MHz": 75.7, "highest_NQR_line_MHz": 12.6}}}, "ground_state": {"method": "r²SCAN", "program": "dft", "energy_above_hull_meV_per_atom": 40, "magnetic_order": "none"}, "notes_on_the_results": {"notes": ["By Löwdin's projections, In's p orbital along the axis of Vzz holds 1.06 electrons, and the two across it 1.08 each on average. These counts move charge from anions to cations, so they compare only between sites with like neighbours, and to about 0.03 electron. In our tests an imbalance of under 0.2 electron followed the gradient poorly.", "At Ba, Mg and Zn, a coarser mesh of k-points may change the gradient by up to a quarter, or by 0.04 × 10²¹ V/m² where it is small."]}, "run_times": {"this_property": ["r²SCAN single point with electric field gradients (5 atoms, 3,087 k-points): 15 s on 16 vCPUs (AMD EPYC).", "r²SCAN single point with electric field gradients (5 atoms, 1,600 k-points): 27 s on 4 vCPUs (AMD EPYC).", "r²SCAN single point (5 atoms, 600 k-points): 16 s on 4 vCPUs (AMD EPYC).", "Together these used 6.9 vCPU-minutes."]}}